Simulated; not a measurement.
{"formula": "BaCO3", "space_group": "Pmmn", "property": "Bader charges", "method": {"name": "r²SCAN, with Bader's analysis of the density", "program": "our DFT code", "known_error": "In our tests on over 100 crystals, our DFT code's and VASP's mean charges of an element differed by 0.01 e in the median, and by about 0.3 e at most, in perchlorates, where our DFT code's match a calculation with all the electrons."}, "notes": ["A Bader charge is not an oxidation state: in a salt it's usually smaller, and in an alloy it also counts how the atoms share the space.", "Our own script averages the atoms' charges, and gives any maximum of the density on a bond between two like atoms of a non-metal or metalloid to those atoms.", "The remaining notes are on the crystal's structure and ground state.", "The gap in r²SCAN is typically 20 to 30% too narrow, by our tests."], "values": {"mean_charges_e": {"Ba": 1.67, "C": 2.31, "O": -1.33}, "mean_basin_volumes_Å3": {"Ba": 22.8, "C": 3.0, "O": 13.6}}, "structure": {"origin_choice": 2, "cell": {"a": 5.188, "b": 5.539, "c": 4.627}, "sites": [["Ba", "2a", 0.25, 0.25, 0.1226], ["C", "2b", 0.25, 0.75, 0.4952], ["O", "2b", 0.25, 0.75, 0.216], ["O", "4e", 0.25, 0.5486, 0.6342]], "relaxed_in": "r²SCAN", "starting_structure": "a calculated one from the Materials Cloud three-dimensional crystals database, as copied in the data set Massive Atomic Diversity"}, "ground_state": {"method": "r²SCAN", "program": "our DFT code", "energy_above_hull_meV_per_atom": 47, "magnetic_order": "none"}, "notes_on_the_results": {"notes": ["The remaining notes are on the crystal's structure and ground state.", "The crystal lies 47 meV per atom above another structure of this formula, a measured one (COD 9013804) in space group Pnma."]}, "run_times": {"this_property": ["Our DFT code, r²SCAN single point with Bader charges (10 atoms, 300 k-points): 13 s on 4 vCPUs (AMD EPYC)."]}}